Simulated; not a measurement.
{"formula": "NaBa4Ru3O12", "space_group": "P6_3mc", "property": "magnetic ordering temperature, exchange couplings and magnons", "method": {"name": "r²SCAN linear response, with a classical Monte Carlo", "program": "The DFT code and UppASD 6.0.2", "known_error": "On insulators it came within a fifth of the measured ordering temperature for 10 of 16 in our first test, but within a quarter for only 3 of 11 in a second, where it gave 0.5 to 5 times the measured one."}, "notes": ["The spins are turned slightly, with all the electrons free to relax, and the energy is mapped on E = −Σ J e·e over pairs of unit vectors, so a positive J favours parallel spins.", "The magnons are from linear spin-wave theory without anisotropy.", "The response is on a k-mesh of 50 points, with 412 empty bands and a smearing of 0.05 eV.", "Moments on 4d and 5d elements, here Ru, often shrink when they're turned far, which this model leaves out. Of the insulators on which we first tested this response against measurement, only one had such spins.", "The Curie–Weiss temperature is much rougher than an ordering temperature, and can have the wrong sign where couplings compete.", "A coupling's neighbours are the number of such pairs that an atom of its first site has, on average.", "With the same couplings, quantum spins S would have mean-field and Curie–Weiss temperatures (S + 1)/S times as large as these classical ones.", "An element's sites are numbered as they come in the structure.", "The remaining notes are on the crystal's structure and ground state.", "r²SCAN can choose the wrong magnetic order, or give one to a crystal that really has none."], "caution": "The crystal's structure or ground state is in some doubt; see the notes after the results.", "values": {"neel_temperature_K": 224, "mean_field_temperature_K": 471, "curie_weiss_temperature_K": -496, "model_keeps_the_order": true, "magnon_bandwidth_meV": 116, "fastest_magnon_speed_km_per_s": 24, "slowest_magnon_speed_km_per_s": 16, "mean_spins_with_what_they_induce_μB": {"Ru1": 2.51, "Ru2": 2.77, "Ru3": 2.65}, "chief_couplings": [{"pair": "Ru1–Ru2", "distance_Å": 2.69, "neighbours": 1, "spins": "opposed", "J_meV": -56.7}, {"pair": "Ru1–Ru3", "distance_Å": 4.03, "neighbours": 3, "spins": "opposed", "J_meV": -36.8}, {"pair": "Ru2–Ru3", "distance_Å": 5.78, "neighbours": 3, "spins": "opposed", "J_meV": -5.1}, {"pair": "Ru1–Ru1", "distance_Å": 5.8, "neighbours": 6, "spins": "parallel", "J_meV": -1.0}, {"pair": "Ru2–Ru2", "distance_Å": 5.8, "neighbours": 6, "spins": "parallel", "J_meV": -1.7}, {"pair": "Ru3–Ru3", "distance_Å": 5.8, "neighbours": 6, "spins": "parallel", "J_meV": -3.2}]}, "structure": {"cell": {"a": 5.802, "c": 19.269}, "sites": [["Na", "2b", "1/3", "2/3", -0.0012], ["Ba", "2a", 0, 0, 0.0562], ["Ba", "2b", "1/3", "2/3", 0.1851], ["Ba", "2b", "1/3", "2/3", 0.4371], ["Ba", "2b", "1/3", "2/3", 0.8118], ["Ru", "2a", 0, 0, 0.2372], ["Ru", "2a", 0, 0, 0.3766], ["Ru", "2b", "1/3", "2/3", 0.6211], ["O", "6c", 0.1501, 0.8499, 0.3031], ["O", "6c", 0.1568, 0.8432, 0.9279], ["O", "6c", 0.1646, 0.8354, 0.6834], ["O", "6c", 0.4868, 0.5132, 0.5675]], "relaxed_in": "r²SCAN", "starting_structure": "a measured one from the Crystallography Open Database"}, "ground_state": {"method": "r²SCAN", "program": "dft", "energy_above_hull_meV_per_atom": 0, "magnetic_order": "antiferromagnetic"}, "notes_on_the_results": {"notes": ["In this calculation it is an insulator. The moments on O2 (0.22 μB), O3 (0.11 μB) and O4 (0.19 μB) count as induced, and not as spins.", "All of one atom's couplings add up to: Ru1 +163, Ru2 +64.8, Ru3 +110 meV. In such a sum each counts as positive where it favours this order. The model fades them out between 7 and 14 Å, and each sum is of the faded ones, though the chief couplings are given whole. In the model, parallel spins lie 122 meV per spin above this order, with the structure held.", "In the model this order is stable against every small turn, so no spiral, canting or other order lies lower.", "The remaining notes are on the crystal's structure and ground state.", "Without a U, the gap in r²SCAN of a compound with moments on an open d shell can be several times too narrow.", "The ground state leaves out spin–orbit coupling, which is strong on Ru, and can change or remove the moments, and with them the order and any gap."]}, "run_times": {"this_property": ["r²SCAN single point (40 atoms, 50 k-points, spin-polarised, light settings): 32 s on 16 vCPUs (AMD EPYC).", "r²SCAN single point with exchange couplings (40 atoms, 50 k-points, spin-polarised): 12 min on 16 vCPUs (AMD EPYC).", "UppASD, classical Heisenberg Monte Carlo temperature scan with the model's ground state and spin waves (6 spins and 370 couplings per cell, supercells of some thousands of spins): 29 s on 16 vCPUs (AMD EPYC).", "Together these used 3.5 vCPU-hours."]}}